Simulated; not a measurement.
{"formula": "LaRh4Ga6", "space_group": "P-6m2", "property": "orbital make-up of the electronic states", "method": {"name": "r²SCAN, with Löwdin's projections of the states", "program": "our DFT code", "known_error": "In our tests on 61 crystals, our DFT code and VASP agreed within 0.05 eV on a centre and 1 point on a share nine times in ten, but another choice of orbitals often changes a share by 10 to 60% of itself, and typically moves a centre by 0.1 eV, or by 0.3 for an early metal's d and 0.7 for a metal's p."}, "notes": ["Our DFT code projects the states on free atoms' orbitals, made orthogonal by Löwdin's method, and our own script averages over energy, so counts and shares are approximate.", "A shell's centre is the mean energy of the middle 80% of its filled states, over all its element's atoms, and its marks are the means around their 10% and 90% points. Its count includes its share of the bonds, so a formally empty shell has one too.", "Energies are from the Fermi level, and states are counted down to −12 eV, or −17 for La 5d, Ga 4s and Ga 4p. A shell may have gaps between its marks, so its centre is a mean and needn't be a level. Weight in a distant band can pull a mark far out, and the centre too.", "Densities of states are of both spins, and are converged to about 5%, except beside narrow peaks and in dips. Those at the Fermi level are averaged over about 0.1 eV, so beside a steep edge they take in its tail.", "The rest of the states lies in shells that aren't named, such as most elements' outer s, or in no orbital, as between the atoms. Most metals' empty p shells aren't projected on, so their neighbours' counts and shares take in part of that weight.", "The d shell of La is wide enough to take in part of the neighbours' states, so its weight in the filled states and at the Fermi level can be too high.", "The f shell of La is empty in the free atom, so its count is mixed in from other states, and its weight in the filled states and at the Fermi level depends much on the projection."], "values": {"filled_shells": {"La 5d": {"electrons_per_atom": 2.0, "centre_eV": -2.64, "lower_mark_eV": -6.8, "upper_mark_eV": -0.4}, "La 4f": {"electrons_per_atom": 0.2, "centre_eV": -1.63, "lower_mark_eV": -4.4, "upper_mark_eV": -0.3}, "Rh 4d": {"electrons_per_atom": 8.4, "centre_eV": -2.54, "lower_mark_eV": -4.7, "upper_mark_eV": -1.1}, "Ga 4s": {"electrons_per_atom": 1.1, "centre_eV": -6.67, "lower_mark_eV": -9.4, "upper_mark_eV": -2.3}, "Ga 4p": {"electrons_per_atom": 1.9, "centre_eV": -3.67, "lower_mark_eV": -8.1, "upper_mark_eV": -0.7}}, "states_at_the_fermi_level_per_eV_per_atom": 0.39, "mean_states_per_eV_per_atom_in_ranges_from_the_fermi_level": {"−1.5 to 0 eV": 0.6, "−0.3 to 0 eV": 0.46, "0 to 0.3 eV": 0.44, "0 to 1.5 eV": 0.38}, "shares_at_the_fermi_level_percent": {"Rh 4d": 38, "Ga 4p": 38, "La 5d": 9, "Ga 4s": 7, "La 4f": 2, "the rest": 6}, "states_at_the_fermi_level_per_eV_per_atom_of_its_element": {"La 5d": 0.4, "La 4f": 0.076, "Rh 4d": 0.41, "Ga 4s": 0.054, "Ga 4p": 0.27}}, "structure": {"cell": {"a": 7.281, "c": 3.97}, "sites": [["La", "1a", 0, 0, 0], ["Rh", "1c", "1/3", "2/3", 0], ["Rh", "3k", 0.7949, 0.2051, 0.5], ["Ga", "3j", 0.5342, 0.4658, 0], ["Ga", "3k", 0.1984, 0.8016, 0.5]], "relaxed_in": "r²SCAN", "starting_structure": "a calculated one from the Alexandria database"}, "ground_state": {"method": "r²SCAN", "program": "our DFT code", "energy_above_hull_meV_per_atom": 84, "magnetic_order": "none"}, "notes_on_the_results": {"notes": ["Within 1.5 eV of the Fermi level the density of states, per eV and atom and averaged over about 0.1 eV, is highest (1.09) at the lower end of that range. Within 1.5 eV of the Fermi level it is lowest (0.26) at the upper end of that range."]}, "run_times": {"this_property": ["Our DFT code, r²SCAN single point with density of states (11 atoms, 324 k-points, 2,057-point k-mesh for the density of states): 33 s on 16 vCPUs (AMD EPYC)."]}}